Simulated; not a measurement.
{"formula": "Cd4ZnTe5", "space_group": "R3m", "property": "dielectric response", "method": {"name": "r²SCAN perturbation theory for the field, and r²SCAN+rVV10 finite displacements for the vibrations, at 0 K", "program": "dft", "known_error": "In our tests against measurements, in r²SCAN, electronic permittivities of main-group and closed-shell compounds were typically 4% too high (65 crystals), and static ones under 20 were 4% off (85, mostly measured at room temperature)."}, "notes": ["In our tests on crystals that have gaps under 1.5 eV and no Pb or Bi, the electronic permittivity was up to 40% off.", "The indices and the reflectance, at normal incidence, hold well below the gap and above the vibrations, and the polarisability is by Clausius and Mossotti's relation. A single permittivity is a mean over directions, and the single index and the reflectance follow from the mean electronic permittivity. The principal indices are listed lowest first, and the birefringence is their spread.", "Tensors have x along a and y in the plane of a and b, and a Born tensor is that of the atom at its site's listed position, with a row for each direction of the field. An element's sites are numbered in the structure's order.", "The listed frequencies are harmonic, at Γ and transverse, with each degenerate set given once. Stability away from Γ wasn't calculated.", "The static permittivity is for a cell that keeps its shape, so it leaves out any part from a piezoelectric strain.", "The values leave out spin–orbit coupling.", "The remaining notes are on the crystal's structure and ground state.", "Without spin–orbit coupling, a narrow gap in r²SCAN+rVV10 of a compound of Sb, Te, Hg or Tl can be too wide as well as too narrow.", "With spin–orbit coupling a gap in r²SCAN+rVV10 is usually too narrow, so it needn't be nearer the real one than the gap without."], "caution": "Some of these results are doubtful; see the notes after them.", "structure": {"cell": {"a": 4.543, "c": 55.94}, "sites": [["Cd", "3a", 0, 0, 0], ["Cd", "3a", 0, 0, 0.1969], ["Cd", "3a", 0, 0, 0.4015], ["Cd", "3a", 0, 0, 0.5985], ["Zn", "3a", 0, 0, 0.7997], ["Te", "3a", 0, 0, 0.1465], ["Te", "3a", 0, 0, 0.3512], ["Te", "3a", 0, 0, 0.5482], ["Te", "3a", 0, 0, 0.7526], ["Te", "3a", 0, 0, 0.9497]], "relaxed_in": "r²SCAN+rVV10", "starting_structure": "a calculated one from the Alexandria database"}, "values": {"static_permittivity": 10.6, "electronic_permittivity": 7.61, "ionic_permittivity": 3.0, "refractive_index": 2.76, "principal_refractive_indices": [2.755, 2.755, 2.763], "birefringence": 0.008, "reflectance_below_the_gap": 0.219, "electronic_polarisability_Å3_per_formula_unit": 54.7, "static_permittivity_tensor": [[10.7, 0, 0], [0, 10.7, 0], [0, 0, 10.5]], "electronic_permittivity_tensor": [[7.59, 0, 0], [0, 7.59, 0], [0, 0, 7.63]], "born_charges_e": [{"site": "Cd1", "mean": 2.19, "tensor": [[2.16, 0, 0], [0, 2.16, 0], [0, 0, 2.26]]}, {"site": "Cd2", "mean": 2.19, "tensor": [[2.17, 0, 0], [0, 2.17, 0], [0, 0, 2.21]]}, {"site": "Cd3", "mean": 2.2, "tensor": [[2.15, 0, 0], [0, 2.15, 0], [0, 0, 2.28]]}, {"site": "Cd4", "mean": 2.2, "tensor": [[2.16, 0, 0], [0, 2.16, 0], [0, 0, 2.27]]}, {"site": "Zn", "mean": 2.18, "tensor": [[2.29, 0, 0], [0, 2.29, 0], [0, 0, 1.96]]}, {"site": "Te1", "mean": -2.21, "tensor": [[-2.35, 0, 0], [0, -2.35, 0], [0, 0, -1.92]]}, {"site": "Te2", "mean": -2.19, "tensor": [[-2.16, 0, 0], [0, -2.16, 0], [0, 0, -2.25]]}, {"site": "Te3", "mean": -2.19, "tensor": [[-2.14, 0, 0], [0, -2.14, 0], [0, 0, -2.29]]}, {"site": "Te4", "mean": -2.17, "tensor": [[-2.12, 0, 0], [0, -2.12, 0], [0, 0, -2.25]]}, {"site": "Te5", "mean": -2.19, "tensor": [[-2.16, 0, 0], [0, -2.16, 0], [0, 0, -2.26]]}], "infrared_active_frequencies_cm-1": [21, 22, 26, 34, 61, 63, 105, 109, 144, 145, 146, 147, 147, 148, 151, 157, 165, 185], "permittivity_that_each_adds": [0.0, 0.0, 0.0, 0.01, 0.0, 0.0, 0.0, 0.02, 1.41, 0.05, 0.42, 0.81, 0.0, 0.15, 0.0, 0.06, 0.0, 0.06], "other_optical_frequencies_cm-1": [], "highest_polar_longitudinal_frequency_cm-1": 189}, "ground_state": {"method": "r²SCAN+rVV10", "program": "dft", "energy_above_hull_meV_per_atom": 14, "magnetic_order": "none"}, "notes_on_the_results": {"notes": ["The least direct gap is only 1.15 eV in r²SCAN, whose gaps are usually too narrow, so the electronic permittivity and the figures that follow from it may be too large. In our tests r²SCAN's ε∞ was 7% above measurement in GaAs, but 29% in Cu₂O, whose band edge has d states.", "Of the 3.00 that the ions add to the mean permittivity, 1.41 comes from the vibration at 144 cm⁻¹ (kinetic energy 46% Te and 45% Cd), 0.81 from that at 147 cm⁻¹ (49% Te and 49% Cd) and 0.42 from that at 146 cm⁻¹ (43% Te, 31% Zn and 25% Cd). The polar vibrations' mean frequency, weighted by what each adds and taken over inverse squares, is 146 cm⁻¹. That leaves out those under 144 cm⁻¹, which together add only 0.03.", "The lowest optical vibration's kinetic energy is 53% Te and 41% Cd, and the highest one's 62% Zn and 34% Te."]}, "run_times": {"this_property": ["r²SCAN+rVV10 finite-difference Γ-point phonons with their ground state (10 atoms, 100 k-points): 1.7 min on 16 vCPUs (AMD EPYC).", "r²SCAN DFPT permittivity and Born charges with their ground state (10 atoms, 100 k-points, 200-point k-mesh for the density and further k-points of its own for the field's response): 7.3 min on 4 vCPUs (Intel Xeon 6975P-C).", "Together these used 57 vCPU-minutes."]}}